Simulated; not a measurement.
{"material": "amorphous Al₀.₉Hf₀.₁O₁.₅₅ on 4H-SiC", "family": "amorphous insulators on GaN and silicon carbide", "design": {"channel": "4H-SiC", "host": "Al", "guest": "Hf", "share": 0.1, "nitrogen": 0}, "what": "one cell of amorphous Al₀.₉Hf₀.₁O₁.₅₅", "formula": "Al42Hf5O73", "method": "Quenched from the melt with the learned potential PET-MAD, which also gave the vibrations, and relaxed with its cell in r²SCAN (our DFT code). The gap with vibrations is from one snapshot, so its difference from the gap at rest is noisy. A gap is at Γ. It passes over one filled level for every 20 anions, and up to as many empty ones that are spread over fewer than ten atoms. Our DFT code is version 0.2.0, and VASP is version 6.6.1, in our patched build r10. PET-MAD gives forces in two ways, as the gradient of its energy and by a quicker direct prediction, which needn't agree with it. This cell was quenched with the gradient, and the glasses in the method's own check against measurements with the direct forces. The optical permittivity is from r²SCAN in VASP.", "check_against_measurements": {"summary": "Barriers for holes were compared with 18 photoemission values from three groups, mostly of simple oxides on GaN. A change of insulator within one group's values was 0.63 eV off, against 1.03 eV for predicting no change, but among the metal oxides alone it was hardly better than predicting no change. Barriers for electrons failed the same check (1.6 eV off, no better than no change), and oxynitrides, the interface's own dipole and the other properties are unchecked.", "properties": {"barrier for holes": {"bar": "missed, with an error in a change of 0.63 eV, where 0.5 was allowed and predicting no change gives 1.03", "least_change_taken_as_resolved": "0.65 eV"}}, "failed": {"barrier for electrons": "an error in a change of 1.63 eV, against a bar of 0.50 and 1.60 for predicting no change"}}, "known_limit": "Against 12 measured cases on GaN and SiC, ten of this method's conduction edges were within about 0.8 eV, as often high as low. MgO's was about 3 eV too low, and that of an oxide of Al and Ti 1.5 eV too high. So a change in the barrier for electrons between insulators was no better than predicting none.", "caveats": ["By our own rule, a cell is partly crystallised if its cations' strongest Bragg peak is over half a perfect crystal's. Glassy ones have 0.15 to 0.4 of it, and some lie between.", "The hybrid's gaps of these glasses can miss those of real films by about 2 eV either way. Silica's is 9.9 eV against a measured 8.9 (Afanas'ev and Stesmans, 2000), and MgO's barriers on GaN are 2.3 eV for holes and 0.1 for electrons, against a measured 1.2 and 2.8 (Supardan and colleagues, 2019)."], "quench_ps": 13.8, "partly_crystallised": false, "density_g_cm3": 3.679, "optical_permittivity_zz": 2.751, "gap_ev": {"r2scan": 4.307, "hse06": 5.371, "dielectric_dependent_pbe0": 7.237, "dielectric_dependent_pbe0_with_vibrations": 6.992}, "cations": {"Al": {"anions_around": 4.429, "median_bond_angstrom": 1.802}, "Hf": {"anions_around": 6.4, "median_bond_angstrom": 2.13}}, "largest_force_left_ev_angstrom": 0.02, "structure_from_learned_potential": {"lattice_angstrom": [[11.374, 0.0, 0.0], [0.0, 11.374, 0.0], [0.0, 0.0, 11.374]], "sites_fractional": [["O", 0.7171, 0.5871, 0.2541], ["O", 0.3886, 0.0533, 0.5545], ["O", 0.1245, 0.6569, 0.3592], ["O", 0.7217, 0.9079, 0.8789], ["Al", 0.6579, 0.284, 0.4162], ["O", 0.04, 0.5561, 0.7293], ["Al", 0.5877, 0.5595, 0.8088], ["O", 0.7549, 0.52, 0.5763], ["Al", 0.5145, 0.2555, 0.2277], ["O", 0.111, 0.2997, 0.3082], ["O", 0.2746, 0.4483, 0.4402], ["O", 0.7701, 0.1799, 0.3953], ["Al", 0.6598, 0.0416, 0.8185], ["O", 0.1828, 0.1175, 0.1771], ["Al", 0.4879, 0.0616, 0.4258], ["O", 0.3406, 0.6367, 0.0397], ["Al", 0.7691, 0.4367, 0.2068], ["Al", 0.0941, 0.0268, 0.2597], ["Al", 0.2405, 0.811, 0.7786], ["Al", 0.4034, 0.8136, 0.2919], ["Al", 0.5771, 0.8411, 0.868], ["O", 0.3013, 0.1229, 0.7589], ["Al", 0.8781, 0.7841, 0.5127], ["Al", 0.164, 0.3442, 0.4433], ["O", 0.1912, 0.4896, 0.9224], ["Al", 0.3918, 0.999, 0.7027], ["Al", 0.0678, 0.904, 0.9294], ["O", 0.8639, 0.6654, 0.8933], ["Al", 0.0407, 0.7734, 0.1218], ["O", 0.2001, 0.2176, 0.5314], ["O", 0.5305, 0.2057, 0.3789], ["Al", 0.9881, 0.3322, 0.2143], ["O", 0.9641, 0.4468, 0.9261], ["O", 0.7303, 0.0417, 0.1731], ["O", 0.6198, 0.0112, 0.5083], ["O", 0.3056, 0.6421, 0.5433], ["Al", 0.7678, 0.7328, 0.2256], ["Al", 0.3546, 0.5538, 0.1655], ["O", 0.5131, 0.9278, 0.3394], ["O", 0.324, 0.5018, 0.7435], ["O", 0.0201, 0.8473, 0.4728], ["O", 0.3313, 0.7112, 0.8445], ["Al", 0.7399, 0.3924, 0.6678], ["Al", 0.2625, 0.0879, 0.4656], ["O", 0.951, 0.0593, 0.3083], ["O", 0.5396, 0.2972, 0.0739], ["O", 0.8526, 0.2694, 0.1921], ["O", 0.8457, 0.9473, 0.5215], ["O", 0.1237, 0.3093, 0.732], ["O", 0.5304, 0.742, 0.2297], ["O", 0.5058, 0.091, 0.1592], ["Al", 0.1358, 0.8164, 0.3777], ["Hf", 0.341, 0.8125, 0.0158], ["O", 0.8911, 0.3642, 0.6761], ["O", 0.1355, 0.0189, 0.4165], ["O", 0.6499, 0.3584, 0.279], ["O", 0.0393, 0.3961, 0.5169], ["O", 0.1006, 0.873, 0.2364], ["O", 0.5842, 0.136, 0.9022], ["Hf", 0.609, 0.9218, 0.1717], ["Al", 0.8205, 0.1301, 0.2563], ["Al", 0.0065, 0.2765, 0.6211], ["Hf", 0.9311, 0.5355, 0.5773], ["O", 0.5441, 0.5506, 0.4312], ["Al", 0.6303, 0.6254, 0.539], ["O", 0.0834, 0.3337, 0.0935], ["Al", 0.2651, 0.2507, 0.676], ["O", 0.5484, 0.5576, 0.6601], ["O", 0.5299, 0.951, 0.7618], ["O", 0.5128, 0.7742, 0.5146], ["O", 0.1611, 0.8219, 0.0243], ["O", 0.9228, 0.4694, 0.2499], ["O", 0.0708, 0.6143, 0.1299], ["O", 0.2464, 0.4489, 0.1602], ["Hf", 0.3965, 0.4846, 0.5942], ["O", 0.3427, 0.1219, 0.0102], ["Al", 0.4951, 0.1598, 0.0152], ["Al", 0.8045, 0.8022, 0.9612], ["Al", 0.5621, 0.5966, 0.2836], ["Al", 0.8237, 0.5058, 0.9234], ["O", 0.5015, 0.5065, 0.1685], ["O", 0.7232, 0.7495, 0.5124], ["O", 0.7219, 0.7904, 0.0894], ["Al", 0.3414, 0.0811, 0.1841], ["Al", 0.629, 0.8621, 0.4457], ["O", 0.6783, 0.2897, 0.57], ["Al", 0.1225, 0.4845, 0.0621], ["O", 0.0844, 0.804, 0.8021], ["Al", 0.0804, 0.4371, 0.8226], ["O", 0.6174, 0.6996, 0.8485], ["O", 0.9598, 0.1409, 0.5604], ["O", 0.2914, 0.8303, 0.4074], ["Al", 0.9768, 0.6897, 0.7811], ["Al", 0.983, 0.0082, 0.4666], ["O", 0.3482, 0.0753, 0.343], ["Al", 0.2485, 0.0735, 0.8992], ["O", 0.4907, 0.4987, 0.9161], ["O", 0.7562, 0.1098, 0.7285], ["Hf", 0.7665, 0.0998, 0.5613], ["O", 0.7155, 0.4638, 0.8104], ["O", 0.9184, 0.631, 0.4331], ["O", 0.9457, 0.852, 0.0077], ["O", 0.9197, 0.7321, 0.2208], ["Al", 0.9882, 0.6094, 0.2875], ["O", 0.7158, 0.8489, 0.3118], ["O", 0.0999, 0.0485, 0.9084], ["O", 0.3483, 0.903, 0.1716], ["Al", 0.3328, 0.5598, 0.8876], ["O", 0.3589, 0.2527, 0.2102], ["Al", 0.5684, 0.4434, 0.0411], ["Al", 0.2579, 0.5969, 0.4029], ["O", 0.3894, 0.3164, 0.6219], ["O", 0.306, 0.8692, 0.6532], ["O", 0.3493, 0.6452, 0.2893], ["Al", 0.3641, 0.7833, 0.539], ["O", 0.5106, 0.8738, 0.0042], ["O", 0.9093, 0.7089, 0.6467], ["O", 0.7289, 0.468, 0.0493], ["O", 0.2999, 0.9267, 0.8697], ["Al", 0.2127, 0.2879, 0.1815]]}, "structure_after_r2scan": {"lattice_angstrom": [[11.455, 0.025, -0.181], [0.025, 10.928, -0.126], [-0.181, -0.126, 11.518]], "sites_fractional": [["O", 0.7202, 0.5855, 0.2557], ["O", 0.3905, 0.0476, 0.5553], ["O", 0.1245, 0.6557, 0.3624], ["O", 0.7193, 0.914, 0.8852], ["Al", 0.6597, 0.2892, 0.4145], ["O", 0.0352, 0.559, 0.7346], ["Al", 0.5859, 0.552, 0.8083], ["O", 0.7548, 0.5231, 0.5816], ["Al", 0.5138, 0.2597, 0.2275], ["O", 0.1105, 0.2978, 0.3068], ["O", 0.2795, 0.4422, 0.4315], ["O", 0.7715, 0.1812, 0.3941], ["Al", 0.6593, 0.0483, 0.8166], ["O", 0.1846, 0.1156, 0.1756], ["Al", 0.4857, 0.0674, 0.4308], ["O", 0.3443, 0.6322, 0.032], ["Al", 0.7719, 0.4313, 0.2041], ["Al", 0.0971, 0.0322, 0.2623], ["Al", 0.2341, 0.8082, 0.7748], ["Al", 0.4014, 0.8093, 0.2938], ["Al", 0.5757, 0.8448, 0.8729], ["O", 0.3102, 0.1369, 0.7628], ["Al", 0.8778, 0.7856, 0.5092], ["Al", 0.162, 0.3448, 0.4429], ["O", 0.1898, 0.4775, 0.9199], ["Al", 0.3922, 0.0053, 0.7038], ["Al", 0.068, 0.9136, 0.9337], ["O", 0.861, 0.6722, 0.8933], ["Al", 0.0416, 0.7771, 0.1234], ["O", 0.1977, 0.2256, 0.5415], ["O", 0.5316, 0.2108, 0.377], ["Al", 0.9872, 0.3278, 0.2117], ["O", 0.966, 0.4519, 0.9325], ["O", 0.7255, 0.0393, 0.1702], ["O", 0.6202, 0.017, 0.512], ["O", 0.3121, 0.6357, 0.5452], ["Al", 0.7706, 0.7349, 0.2271], ["Al", 0.3527, 0.5523, 0.1595], ["O", 0.5099, 0.9279, 0.3447], ["O", 0.3207, 0.4483, 0.7343], ["O", 0.0227, 0.8485, 0.4758], ["O", 0.3164, 0.6921, 0.8308], ["Al", 0.7468, 0.391, 0.6697], ["Al", 0.2642, 0.0942, 0.4723], ["O", 0.9532, 0.0621, 0.3052], ["O", 0.5417, 0.2938, 0.0771], ["O", 0.848, 0.2692, 0.1901], ["O", 0.844, 0.9494, 0.5087], ["O", 0.1229, 0.3074, 0.7364], ["O", 0.5298, 0.7362, 0.2354], ["O", 0.5035, 0.0887, 0.1627], ["Al", 0.1382, 0.823, 0.3832], ["Hf", 0.3371, 0.8122, 0.0132], ["O", 0.8978, 0.3629, 0.6727], ["O", 0.1374, 0.021, 0.4175], ["O", 0.6511, 0.3614, 0.2778], ["O", 0.0425, 0.4021, 0.5173], ["O", 0.1064, 0.8728, 0.24], ["O", 0.5801, 0.1413, 0.9014], ["Hf", 0.6018, 0.9185, 0.1754], ["Al", 0.8173, 0.1277, 0.2564], ["Al", 0.0191, 0.2759, 0.619], ["Hf", 0.93, 0.5381, 0.5788], ["O", 0.5449, 0.5391, 0.4324], ["Al", 0.6268, 0.6287, 0.5433], ["O", 0.0771, 0.326, 0.0933], ["Al", 0.2804, 0.2828, 0.6897], ["O", 0.5466, 0.5528, 0.6602], ["O", 0.5288, 0.9515, 0.7625], ["O", 0.516, 0.7705, 0.5201], ["O", 0.1606, 0.8263, 0.0271], ["O", 0.9244, 0.4704, 0.2483], ["O", 0.0674, 0.6156, 0.1256], ["O", 0.2409, 0.4493, 0.1521], ["Hf", 0.4084, 0.4697, 0.5755], ["O", 0.3436, 0.1217, 0.0118], ["Al", 0.4955, 0.1527, 0.0164], ["Al", 0.8053, 0.8113, 0.9694], ["Al", 0.5682, 0.5863, 0.2851], ["Al", 0.8228, 0.5088, 0.9269], ["O", 0.4993, 0.5029, 0.1658], ["O", 0.723, 0.7493, 0.5108], ["O", 0.7213, 0.7876, 0.0905], ["Al", 0.3418, 0.0819, 0.1886], ["Al", 0.6289, 0.8636, 0.4458], ["O", 0.6804, 0.2902, 0.5677], ["Al", 0.1125, 0.4805, 0.0538], ["O", 0.0802, 0.8115, 0.8056], ["Al", 0.0718, 0.4334, 0.8229], ["O", 0.6114, 0.6968, 0.8528], ["O", 0.9612, 0.1402, 0.5592], ["O", 0.2944, 0.827, 0.4114], ["Al", 0.9704, 0.6974, 0.7833], ["Al", 0.9824, 0.0107, 0.462], ["O", 0.3444, 0.082, 0.3485], ["Al", 0.2509, 0.0813, 0.8951], ["O", 0.4888, 0.4869, 0.9087], ["O", 0.7559, 0.1139, 0.7289], ["Hf", 0.7689, 0.1058, 0.5626], ["O", 0.7186, 0.4599, 0.8108], ["O", 0.9166, 0.6328, 0.4333], ["O", 0.9472, 0.8641, 0.0134], ["O", 0.921, 0.7389, 0.2229], ["Al", 0.9877, 0.6127, 0.2917], ["O", 0.7136, 0.8515, 0.314], ["O", 0.1039, 0.0601, 0.906], ["O", 0.3504, 0.9002, 0.1724], ["Al", 0.3281, 0.539, 0.8758], ["O", 0.359, 0.2567, 0.2103], ["Al", 0.5679, 0.4424, 0.0386], ["Al", 0.2607, 0.5981, 0.4011], ["O", 0.4044, 0.2983, 0.5979], ["O", 0.3032, 0.8698, 0.6559], ["O", 0.3448, 0.6438, 0.2858], ["Al", 0.3682, 0.7844, 0.5438], ["O", 0.5071, 0.8767, 0.0051], ["O", 0.9094, 0.7177, 0.6462], ["O", 0.7279, 0.4687, 0.0474], ["O", 0.298, 0.9247, 0.869], ["Al", 0.2113, 0.2885, 0.1806]]}, "run_times": ["r²SCAN and HSE06 on the channel's crystal in our DFT code (8 atoms): 8 s on 16 vCPUs (Intel Xeon).", "melt and quench of the insulator on the channel with PET-MAD, 10 runs (292 atoms): 926 to 2,354 s each on 16 vCPUs (AMD EPYC, Intel Xeon).", "r²SCAN relaxation of the stack in our DFT code, 10 runs (388 atoms): 175 to 316 s each on 16 vCPUs (AMD EPYC, Intel Xeon).", "melt, quench and vibrations of the glass with PET-MAD, on its energy's gradient, 6 runs (120 atoms): 5,559 to 5,728 s each on 4 vCPUs (AMD EPYC).", "r²SCAN relaxation of the glass in our DFT code, 6 runs (120 atoms): 136 to 316 s each on 16 vCPUs (AMD EPYC, Intel Xeon).", "levels of the glass in our DFT code, once with HSE06 and twice with dielectric-dependent PBE0, 6 runs (120 atoms): 265 to 451 s each on 16 vCPUs (AMD EPYC, Intel Xeon)."]}